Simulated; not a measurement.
{"formula": "Ti2Fe4Ga3", "space_group": "P-3m1", "property": "electric field gradients and quadrupole couplings", "method": {"name": "r²SCAN", "program": "dft", "known_error": "In our tests on 74 crystals, none a known magnet or with a U, 83 quadrupole couplings lay typically 10% from the measured ones, but small ones can be far off, and in four salts with nearly degenerate d orbitals Fe's Mössbauer splittings were mostly 1.6 to 3 times too large."}, "notes": ["The gradients are for atoms at rest. Vzz is the tensor's principal value of largest size. A coupling is the size of eQVzz/h, for the isotope's tabulated quadrupole moment Q (Stone, IAEA, INDC(NDS)-0833, 2021). A site's number counts its element's sites in the structure's order.", "The gradients are those of the magnetic state, whose order, uneven filling of the orbitals or slight distortion can give a site a gradient or an asymmetry that the structure's symmetry forbids. Where it makes a site's atoms differ, the largest is given. An NQR line leaves out the hyperfine field of that order, which would split it.", "The remaining notes are on the crystal's structure and ground state.", "r²SCAN puts the magnetic metals Cr, Fe and Co too low in energy beside many of their compounds, so one that has been made can seem unstable, most of all where that element is among its competing phases.", "r²SCAN can give a metal moments that are too large, or that the real one lacks, and can choose the wrong order."], "caution": "Some of these results are doubtful; see the notes after them.", "values": {"sites": {"Ti": {"Vzz_1e21_V_per_m2": 1.74, "asymmetry": 0.78, "isotope": "49Ti", "quadrupole_coupling_size_MHz": 10.4, "highest_NQR_line_MHz": 2.08}, "Fe1": {"Vzz_1e21_V_per_m2": -1.11, "asymmetry": 0.49}, "Fe2": {"Vzz_1e21_V_per_m2": 1.45, "asymmetry": 0.35}, "Ga1": {"Vzz_1e21_V_per_m2": 2.54, "asymmetry": 0.48, "Vzz_axis": "at 66° to its shortest bond (to Fe)", "isotope": "69Ga", "quadrupole_coupling_size_MHz": 10.5, "highest_NQR_line_MHz": 5.44}, "Ga2": {"Vzz_1e21_V_per_m2": -2.19, "asymmetry": 0.3, "Vzz_axis": "at 36° to its shortest bond (to Fe)", "isotope": "69Ga", "quadrupole_coupling_size_MHz": 9.06, "highest_NQR_line_MHz": 4.6}}}, "structure": {"cell": {"a": 4.205, "c": 7.709}, "sites": [["Ti", "2d", "1/3", "2/3", 0.2142], ["Fe", "2c", 0, 0, 0.3443], ["Fe", "2d", "1/3", "2/3", 0.8969], ["Ga", "1a", 0, 0, 0], ["Ga", "2d", "1/3", "2/3", 0.5787]], "relaxed_in": "r²SCAN", "starting_structure": "a calculated one from the Alexandria database"}, "ground_state": {"method": "r²SCAN", "program": "dft", "energy_above_hull_meV_per_atom": 101, "magnetic_order": "antiferromagnetic"}, "notes_on_the_results": {"notes": ["By Löwdin's projections, Ga1's p orbital along the axis of Vzz holds 0.95 electrons, and the two across it 0.98 each on average; Ga2's p orbital along the axis of Vzz holds 0.91 electrons, and the two across it 0.86 each on average. These counts move charge from anions to cations, so they compare only between sites with like neighbours, and to about 0.03 electron. In our tests an imbalance of under 0.2 electron followed the gradient poorly.", "At Ti, Fe1 and Fe2, a coarser mesh of k-points may change the gradient by up to a quarter, or by 0.04 × 10²¹ V/m² where it is small.", "The remaining notes are on the crystal's structure and ground state.", "In its magnetic order, a distortion strains the crystal by up to 0.8% and shifts atoms by up to 0.08 Å, which is averaged out in the structure that is given."]}, "run_times": {"this_property": ["r²SCAN single point with electric field gradients, 2 runs (18 atoms, spin-polarised): 73 s (384 k-points) and 1.7 min (972 k-points) on 16 vCPUs (AMD EPYC).", "r²SCAN single point (18 atoms, 576 k-points, spin-polarised): 1.7 min on 16 vCPUs (AMD EPYC).", "Together these used 74 vCPU-minutes."]}}